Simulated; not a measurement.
{"material": "amorphous SiO₂/largely crystalline HfO₂ with an oxide layer of Al, at 10.9×10¹⁴ cations/cm²", "family": "thinner and thicker dipole layers between amorphous silica and largely crystalline hafnia", "design": {"dopant": "Al", "codopant": null, "share": 50, "cations": 12}, "added_cations_1e14_per_cm2": {"Al": 10.88}, "method": "Learned potentials made this structure. NEP89 quenched the two films, and PET-MAD relaxed them, and then, with every mass set to 25 u, melted the middle of the stack at 5000 K, held it at 3200 K for 4.5 ps, cooled it to 1400 K in 9 ps and then to 100 K, and relaxed it. r²SCAN at 500 eV (PAW, Γ point, dipole correction) then relaxed it for up to 12 steps, towards 0.12 eV/Å. Atoms tagged 0 stayed where the potentials put them, and those tagged 2 moved as one body. The undoped stacks' and crystalline oxides' values were calculated beforehand in the DFT code, with the same PAW files. A threshold shift is the vacuum step of a blank, which is the same stack with a layer of HfO₂, less this stack's. The blank's layer has as many cations as this one. What HSE06 adds to the blank is taken from a blank with eight. No cell was tested for whether bonds still join the silica to the hafnia.", "check_against_measurements": "At this dose the method failed its check. With La, Al and Y, mean shifts from the blank were 0.37 V off, where predicting no shift gives 0.29, though the three came out in the measured order. From the stack with no layer, which wasn't the check's zero, they were 0.20 V off. The measured values were interpolated or scaled from other doses, and the other elements and quantities are unchecked at this one. Measured with Al alone, in other stacks: +40 mV for each 10¹⁴/cm² (Suarez-Segovia et al., IEEE Electron Device Letters), and +0.12 V for 0.56 nm of its oxide (Zheng et al., IEEE Transactions on Electron Devices, 2022).", "limits": "There is no silicon channel, gate metal or fixed charge, and the layer was put at the interface by hand. The potentials have no explicit long-range electrostatics. PET-MAD's energies favour large dipoles more than r²SCAN's do, so it probably exaggerates differences between layers. The slab's free faces can set its gap. The melt's height is fixed by an assumed volume for each oxide, which the added thickness mostly repeats.", "note": "This is one small glass. Its step scatters from glass to glass by 0.6 to 1.2 V, depending on the layer, so only the mean of many is a prediction. A state's shares are as the DFT code divides it among the atoms, and another division would give other shares.", "zero_of_the_shifts": "The blank only adds HfO₂ to HfO₂, which should shift nothing, yet its vacuum step lies 0.41 ± 0.05 V from that of the stack with no layer, for an unknown cause. So the zero of these shifts is unsure by about that much, and those from the blank were mostly more negative than the measured ones.", "threshold_shift_of_all_cells_V": {"mean": 0.295, "standard_error": 0.088, "cells": 125, "mean_from_the_stack_with_no_layer": 0.718}, "r2SCAN": {"vacuum_step_hafnia_less_silica_eV": -2.063, "slab_gap_eV": 3.913, "highest_filled_state_shares": {"Si": 0.02, "O": 0.96, "Hf": 0.01, "Al": 0.01}, "lowest_empty_state_shares": {"Si": 0.0, "O": 0.39, "Hf": 0.6, "Al": 0.0}, "threshold_shift_V": 0.45, "largest_force_left_eV_per_angstrom": 0.118, "dopants": {"Al": {"effective_coordination_number": 4.35, "oxygen_bond_angstrom": 1.823, "share_of_its_oxygens_on_Si": 0.4, "share_of_its_oxygens_on_Hf": 0.51}}, "Si_O_Si_bridges": 40, "oxygens_on_one_Si": 16, "O_O_bonds": 0}, "structure_from_the_learned_potentials": {"cell_angstrom": [10.5, 10.5, 29.0], "elements": "Si O Si O O Si Si O Si O O O O Si O Si O O O O Si O Si O O Si Si Si O O O O Si O O Si O O O Si O O O Si O Si O O O O O O O Si Si O O O O O O O Si Si Si O Si O O Si O O Hf Hf Hf Hf Hf O O O Hf Hf O Hf Hf O O O O O O Hf O O O O O O Hf Hf O Hf O O O O O O Hf O O O Hf O Hf O Hf Hf O O O O O Hf O Hf O O O O O Hf Hf O Hf Hf O O O O O O O O O Al O O O O O Al Al O Al Al Al Al O O O O O O Al O O Al O Al Al Al O O", "tags": "111100101001000000000101111000010101001010100010101100110001111111110011222122222111221121121212111112121112121222121121221212121221122121112122111111111111111111111111111111", "positions_angstrom": [[7.924, 5.18, 8.615], [5.095, 3.608, 11.732], [2.354, 0.286, 11.492], [1.281, 7.681, 12.091], [0.617, 8.298, 5.569], [5.634, 7.336, 8.25], [5.845, 4.405, 12.981], [6.863, 6.361, 8.7], [0.012, 7.518, 11.086], [8.092, 10.269, 7.646], [0.619, 5.64, 5.705], [5.074, 8.138, 9.534], [3.835, 1.949, 5.079], [0.667, 4.243, 6.535], [4.625, 6.351, 7.424], [8.202, 0.136, 6.051], [4.425, 3.103, 7.32], [7.179, 9.641, 5.239], [0.771, 4.534, 8.134], [8.822, 2.155, 8.28], [4.677, 1.736, 8.159], [8.204, 4.49, 10.057], [8.435, 2.931, 6.913], [2.519, 8.641, 9.262], [5.792, 7.321, 15.568], [6.154, 7.213, 13.976], [4.581, 2.178, 11.205], [1.352, 7.004, 6.165], [7.817, 1.752, 5.928], [5.42, 7.312, 5.078], [9.778, 3.491, 6.213], [0.384, 6.225, 10.17], [3.579, 0.453, 5.722], [10.016, 4.32, 12.1], [2.006, 3.444, 6.102], [3.695, 8.353, 10.326], [9.753, 10.49, 5.571], [1.272, 7.04, 7.799], [3.617, 9.691, 11.32], [5.799, 8.831, 5.644], [5.646, 0.993, 11.665], [2.869, 7.014, 5.617], [3.153, 1.758, 11.921], [7.788, 0.97, 8.694], [6.238, 1.427, 8.483], [0.658, 9.84, 6.067], [9.241, 6.006, 8.11], [2.009, 0.063, 5.512], [10.454, 8.763, 10.024], [0.725, 9.852, 7.676], [7.914, 0.344, 10.165], [9.252, 7.303, 12.04], [3.978, 0.544, 7.3], [3.627, 3.347, 5.925], [2.587, 6.693, 12.425], [1.538, 0.337, 10.097], [5.976, 8.555, 7.237], [4.214, 4.76, 5.326], [7.401, 4.099, 7.436], [2.214, 5.153, 12.525], [7.408, 4.555, 12.61], [4.13, 2.037, 9.663], [8.552, 3.959, 11.594], [0.286, 5.997, 8.602], [7.286, 0.349, 15.104], [5.448, 5.956, 13.24], [1.144, 9.511, 9.199], [8.358, 2.393, 11.745], [4.566, 9.791, 5.161], [4.319, 6.324, 5.821], [10.105, 3.771, 16.407], [3.575, 6.998, 11.179], [6.758, 4.51, 22.391], [9.345, 2.756, 23.489], [4.095, 9.759, 23.482], [2.693, 4.596, 18.429], [9.348, 9.756, 23.487], [8.198, 1.01, 23.915], [5.349, 6.257, 21.906], [2.627, 6.258, 22.102], [1.511, 4.509, 22.393], [5.232, 6.159, 19.834], [7.099, 7.688, 17.542], [0.251, 2.75, 19.747], [9.344, 6.255, 23.488], [5.389, 4.512, 23.866], [8.498, 10.006, 15.737], [9.152, 2.146, 18.679], [0.139, 8.011, 23.855], [9.186, 7.778, 19.611], [0.19, 1.107, 16.194], [1.512, 8.01, 22.385], [8.671, 10.09, 19.012], [8.197, 4.509, 23.917], [1.476, 2.914, 14.068], [0.138, 4.505, 23.863], [1.339, 6.204, 18.419], [0.853, 9.284, 17.945], [10.492, 9.732, 16.091], [1.376, 2.672, 16.184], [3.73, 8.56, 19.514], [6.76, 8.004, 22.387], [6.767, 2.532, 18.11], [2.624, 2.761, 22.105], [9.224, 6.064, 16.846], [1.61, 2.812, 18.286], [9.442, 4.591, 19.321], [0.1, 2.751, 21.907], [5.262, 2.862, 19.628], [7.879, 6.255, 22.095], [6.447, 7.958, 20.214], [5.346, 2.767, 21.906], [6.762, 1.009, 22.387], [2.624, 9.76, 22.094], [0.02, 9.589, 19.762], [5.388, 1.011, 23.854], [5.788, 3.216, 16.243], [2.549, 7.895, 17.973], [8.198, 8.002, 23.915], [6.646, 1.12, 20.278], [7.874, 2.761, 22.1], [2.948, 8.013, 23.912], [0.898, 0.896, 20.234], [4.095, 2.761, 23.492], [1.207, 8.0, 20.287], [1.509, 1.009, 22.388], [4.092, 1.24, 19.639], [2.948, 1.008, 23.913], [1.926, 9.632, 15.302], [0.097, 9.76, 21.902], [5.389, 8.009, 23.858], [4.966, 10.019, 19.846], [8.621, 3.959, 17.628], [2.948, 4.512, 23.922], [4.097, 6.26, 23.491], [10.465, 6.263, 19.842], [5.347, 9.755, 21.899], [3.031, 1.517, 15.631], [3.972, 6.326, 18.214], [6.521, 4.666, 20.099], [0.104, 6.254, 21.908], [1.323, 4.483, 20.286], [0.138, 1.004, 23.861], [7.871, 9.756, 22.105], [0.103, 5.669, 14.365], [1.654, 8.006, 14.654], [7.18, 0.298, 13.42], [4.007, 4.489, 20.052], [4.017, 0.203, 13.866], [10.373, 8.333, 14.502], [4.393, 3.452, 17.716], [7.66, 8.554, 18.988], [2.546, 1.445, 13.763], [6.968, 4.797, 16.609], [0.445, 5.661, 16.186], [7.555, 6.516, 16.253], [7.491, 0.975, 11.711], [7.672, 1.067, 18.801], [5.89, 10.1, 15.569], [1.991, 4.633, 16.449], [1.519, 0.27, 12.841], [5.417, 3.625, 14.342], [3.96, 9.043, 16.845], [7.162, 1.87, 15.632], [5.775, 8.763, 16.761], [7.806, 6.856, 14.415], [6.282, 9.907, 18.293], [0.819, 4.392, 13.233], [1.484, 7.22, 16.232], [5.419, 10.166, 13.006], [9.478, 6.991, 13.747], [3.582, 10.276, 15.564], [5.882, 8.501, 13.08], [3.019, 7.369, 13.822]]}, "structure_after_r2SCAN": {"cell_angstrom": [10.5, 10.5, 29.0], "elements": "Si O Si O O Si Si O Si O O O O Si O Si O O O O Si O Si O O Si Si Si O O O O Si O O Si O O O Si O O O Si O Si O O O O O O O Si Si O O O O O O O Si Si Si O Si O O Si O O Hf Hf Hf Hf Hf O O O Hf Hf O Hf Hf O O O O O O Hf O O O O O O Hf Hf O Hf O O O O O O Hf O O O Hf O Hf O Hf Hf O O O O O Hf O Hf O O O O O Hf Hf O Hf Hf O O O O O O O O O Al O O O O O Al Al O Al Al Al Al O O O O O O Al O O Al O Al Al Al O O", "tags": "111100101001000000000101111000010101001010100010101100110001111111110011222122222111221121121212111112121112121222121121221212121221122121112122111111111111111111111111111111", "positions_angstrom": [[7.907, 5.172, 8.607], [4.976, 3.792, 11.523], [2.284, 0.447, 11.388], [1.127, 7.778, 12.162], [0.617, 8.298, 5.569], [5.634, 7.336, 8.25], [5.669, 4.537, 12.828], [6.863, 6.361, 8.7], [-0.065, 7.583, 11.045], [8.092, 10.269, 7.646], [0.619, 5.64, 5.705], [5.062, 8.14, 9.543], [3.835, 1.949, 5.079], [0.667, 4.243, 6.535], [4.625, 6.351, 7.424], [8.202, 0.136, 6.051], [4.425, 3.103, 7.32], [7.179, 9.641, 5.239], [0.771, 4.534, 8.134], [8.822, 2.155, 8.28], [4.677, 1.736, 8.159], [8.086, 4.445, 10.037], [8.435, 2.931, 6.913], [2.518, 8.712, 9.249], [5.495, 7.471, 15.372], [5.897, 7.37, 13.787], [4.47, 2.331, 11.106], [1.352, 7.004, 6.165], [7.817, 1.752, 5.928], [5.42, 7.312, 5.078], [9.778, 3.491, 6.213], [0.419, 6.299, 10.172], [3.579, 0.453, 5.722], [9.881, 4.413, 12.019], [2.006, 3.444, 6.102], [3.686, 8.437, 10.31], [9.753, 10.49, 5.571], [1.272, 7.04, 7.799], [3.597, 9.84, 11.277], [5.799, 8.831, 5.644], [5.528, 1.166, 11.578], [2.869, 7.014, 5.617], [3.037, 1.932, 11.826], [7.788, 0.97, 8.694], [6.238, 1.427, 8.483], [0.658, 9.84, 6.067], [9.243, 5.993, 8.156], [2.009, 0.063, 5.512], [10.452, 8.839, 10.011], [0.725, 9.852, 7.676], [7.878, 0.393, 10.189], [9.098, 7.365, 11.879], [3.978, 0.544, 7.3], [3.627, 3.347, 5.925], [2.489, 6.824, 12.454], [1.526, 0.445, 9.978], [5.976, 8.555, 7.237], [4.214, 4.76, 5.326], [7.401, 4.099, 7.436], [2.101, 5.292, 12.548], [7.254, 4.667, 12.556], [4.027, 2.06, 9.596], [8.414, 4.005, 11.589], [0.299, 5.998, 8.612], [6.943, 0.454, 15.009], [5.241, 6.078, 13.072], [1.14, 9.564, 9.182], [8.219, 2.455, 11.85], [4.566, 9.791, 5.161], [4.319, 6.324, 5.821], [9.809, 3.966, 16.229], [3.456, 7.137, 11.204], [6.305, 4.74, 22.158], [8.892, 2.986, 23.257], [3.642, 9.989, 23.25], [2.289, 4.804, 18.236], [8.894, 9.986, 23.254], [7.745, 1.24, 23.682], [4.896, 6.487, 21.674], [2.174, 6.489, 21.869], [1.058, 4.74, 22.161], [4.809, 6.395, 19.603], [6.652, 7.767, 17.433], [-0.166, 2.966, 19.516], [8.891, 6.485, 23.256], [4.936, 4.742, 23.633], [8.149, 10.127, 15.693], [8.762, 2.326, 18.424], [-0.314, 8.242, 23.623], [8.774, 7.995, 19.383], [-0.143, 1.314, 15.884], [1.058, 8.24, 22.153], [8.257, 10.309, 18.862], [7.744, 4.74, 23.685], [1.268, 3.065, 13.928], [-0.315, 4.735, 23.631], [0.856, 6.376, 18.137], [0.479, 9.536, 17.74], [10.182, 9.934, 15.861], [1.082, 2.839, 16.006], [3.372, 8.685, 19.368], [6.307, 8.234, 22.155], [6.354, 2.73, 17.919], [2.171, 2.992, 21.873], [8.848, 6.237, 16.665], [1.238, 2.999, 18.107], [9.022, 4.763, 19.092], [-0.353, 2.982, 21.675], [4.838, 3.063, 19.406], [7.426, 6.485, 21.863], [6.047, 8.194, 20.029], [4.893, 2.998, 21.674], [6.309, 1.239, 22.155], [2.171, 9.99, 21.862], [-0.395, 9.806, 19.538], [4.934, 1.241, 23.622], [5.391, 3.345, 16.052], [2.121, 8.093, 17.808], [7.745, 8.232, 23.682], [6.227, 1.334, 20.054], [7.421, 2.991, 21.868], [2.495, 8.243, 23.68], [0.464, 1.117, 20.02], [3.642, 2.991, 23.259], [0.796, 8.193, 20.026], [1.056, 1.239, 22.155], [3.691, 1.424, 19.4], [2.495, 1.238, 23.681], [1.648, 9.839, 15.104], [-0.356, 9.99, 21.669], [4.936, 8.24, 23.626], [4.565, 10.201, 19.612], [8.26, 4.128, 17.358], [2.494, 4.743, 23.69], [3.644, 6.49, 23.259], [10.012, 6.453, 19.595], [4.894, 9.985, 21.666], [2.799, 1.69, 15.526], [3.518, 6.522, 18.003], [6.095, 4.903, 19.886], [-0.349, 6.485, 21.676], [0.893, 4.721, 20.061], [-0.315, 1.234, 23.629], [7.418, 9.987, 21.873], [-0.158, 5.859, 14.233], [1.364, 8.219, 14.425], [6.922, 0.343, 13.347], [3.597, 4.712, 19.848], [3.798, 0.389, 13.74], [10.059, 8.546, 14.293], [3.998, 3.662, 17.523], [7.25, 8.768, 18.79], [2.345, 1.619, 13.644], [6.598, 4.939, 16.358], [0.128, 5.872, 16.065], [7.18, 6.674, 16.077], [7.368, 1.034, 11.704], [7.27, 1.277, 18.589], [5.534, 10.221, 15.456], [1.667, 4.824, 16.252], [1.368, 0.437, 12.676], [5.136, 3.727, 14.13], [3.601, 9.19, 16.72], [6.798, 1.983, 15.522], [5.394, 8.869, 16.604], [7.527, 7.041, 14.247], [5.915, 10.054, 18.097], [0.645, 4.576, 13.161], [1.13, 7.465, 16.032], [5.114, 10.282, 12.782], [9.206, 7.148, 13.602], [3.327, 10.428, 15.414], [5.61, 8.629, 12.866], [2.868, 7.558, 13.832]]}, "run_times": ["melt and quench of 2 cells with the learned potential PET-MAD, 64 runs (174 atoms): 3,056 to 6,190 s each on 4 vCPUs (AMD EPYC).", "r²SCAN relaxation, 128 runs (174 atoms): 103 to 1,002 s each on 16 vCPUs (AMD EPYC, Intel Xeon).", "HSE06 single point, 4 runs (174 atoms): 357 to 930 s each on 16 vCPUs (AMD EPYC, Intel Xeon)."]}